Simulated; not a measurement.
{"material": "amorphous SiO₂/largely crystalline HfO₂ with an oxide layer of 75% Gd and 25% Mg", "family": "dipole layers between amorphous silica and largely crystalline hafnia", "design": {"dopant": "Gd", "codopant": "Mg", "share": 25}, "added_cations_1e14_per_cm2": {"Gd": 5.44, "Mg": 1.81}, "method": "Learned potentials made this structure. NEP89 quenched the two films, and PET-MAD relaxed them, and then, with every mass set to 25 u, melted the middle of the stack at 5000 K, held it at 3200 K for 4.5 ps, cooled it to 1400 K in 9 ps and then to 100 K, and relaxed it. r²SCAN in VASP at 420 eV (PAW, Γ point, dipole correction) then relaxed it for up to 12 steps, towards 0.12 eV/Å. Atoms tagged 0 stayed where the potentials put them, and those tagged 2 moved as one body. A threshold shift is the vacuum step of a blank, which is the same stack with a layer of HfO₂, less this stack's. The learned potential is poor for open 4f shells, so it melted Y in place of Gd, and only the DFT relaxation tells the two apart. There Gd is trivalent, with its 4f electrons held in the core, so their levels are left out of the gap. Our DFT code has no PAW file of Eu, Gd or Yb with 4f in the core, so VASP calculated these cells. The undoped ones are our DFT code's.", "check_against_measurements": "This method missed its check: for six elements, differences between mean shifts were 0.32 V off, where 0.25 was allowed and predicting no change gives 0.44. That supports a large change's direction, and not its size. The other quantities are unchecked. Measured with Gd alone, in other stacks: about −0.35 V from a cap of unknown dose, though +0.11 V without the gate's silicon overlayer (Caraveo-Frescas et al., Applied Physics Letters, 2012).", "limits": "There is no silicon channel, gate metal or fixed charge, and the layer was put at the interface by hand. The potentials have no explicit long-range electrostatics. PET-MAD's energies favour large dipoles more than r²SCAN's do, so it probably exaggerates differences between layers. The slab's free faces can set its gap. The melt's height is fixed by an assumed volume for each oxide, which the added thickness mostly repeats.", "note": "This is one small glass. Its step scatters from glass to glass by 0.6 to 1.2 V, depending on the layer, so only the mean of many is a prediction. A state's shares are of its weight inside VASP's PAW spheres, and another division would give other shares.", "zero_of_the_shifts": "The blank only adds HfO₂ to HfO₂, which should shift nothing, yet its vacuum step lies 0.26 ± 0.05 V from that of the stack with no layer, for an unknown cause. So the zero of these shifts is unsure by about that much, and those from the blank were mostly more negative than the measured ones.", "threshold_shift_of_all_cells_V": {"mean": -0.456, "standard_error": 0.075, "cells": 126, "mean_from_the_stack_with_no_layer": -0.186}, "r2SCAN": {"vacuum_step_hafnia_less_silica_eV": -1.037, "slab_gap_eV": 4.509, "highest_filled_state_shares": {"O": 0.9, "Si": 0.0, "Hf": 0.04, "Gd": 0.06, "Mg": 0.01}, "lowest_empty_state_shares": {"O": 0.15, "Si": 0.0, "Hf": 0.85, "Gd": 0.01, "Mg": 0.0}, "threshold_shift_V": 0.03, "largest_force_left_eV_per_angstrom": 0.35, "dopants": {"Gd": {"effective_coordination_number": 5.4, "oxygen_bond_angstrom": 2.275, "share_of_its_oxygens_on_Si": 0.48, "share_of_its_oxygens_on_Hf": 0.59}, "Mg": {"effective_coordination_number": 4.01, "oxygen_bond_angstrom": 2.0, "share_of_its_oxygens_on_Si": 0.44, "share_of_its_oxygens_on_Hf": 0.78}}, "Si_O_Si_bridges": 41, "oxygens_on_one_Si": 14, "O_O_bonds": 0}, "structure_from_the_learned_potentials": {"cell_angstrom": [10.5, 10.5, 29.0], "elements": "O Si O Si O O O O O O Si O Si O O O O Si O Si O O O Si O O Si O O O O Si Si Si O O Si O Si O O O O O O O Si Si Si O Si O Si Si O Si O O O O Si O Si Si O O O O O O Si O O Hf O O Hf Hf Hf Hf O Hf O O Hf O Hf Hf Hf Hf O Hf O O O Hf O O Hf Hf O O O O O O O O O O O Hf Hf O O O O O Hf O Hf Hf O Hf Hf O O O Hf O O O O O O O Hf O O O O O O O Gd Gd O O O O Gd O O Gd Mg O Gd O Gd O O O Mg", "tags": "0111001110100100101001000110011000001110001100011101000001111011111110112112122221121222211112211221122221221212112122212112111222211211111212111111111111111111111", "positions_angstrom": [[3.092, 1.121, 7.693], [1.276, 9.55, 10.96], [5.114, 5.767, 10.16], [7.304, 8.289, 11.167], [2.183, 6.984, 5.902], [3.866, 6.94, 7.942], [1.251, 1.901, 12.0], [1.12, 7.993, 10.61], [5.166, 10.211, 16.907], [9.058, 6.115, 8.611], [4.533, 9.581, 15.532], [5.565, 9.463, 7.534], [1.804, 0.98, 8.658], [0.043, 5.681, 10.516], [3.583, 2.873, 5.879], [0.832, 9.074, 6.54], [9.318, 2.112, 10.548], [8.568, 6.41, 7.1], [2.017, 10.221, 9.66], [7.041, 9.083, 8.096], [3.903, 4.361, 8.176], [9.869, 4.25, 15.132], [1.005, 6.893, 8.213], [4.42, 4.039, 6.661], [9.868, 6.897, 6.211], [8.199, 6.937, 11.004], [5.551, 1.697, 11.431], [9.535, 0.22, 5.532], [8.294, 2.97, 8.161], [10.375, 10.335, 11.141], [5.651, 9.731, 14.334], [8.001, 0.454, 6.065], [0.483, 0.132, 6.267], [3.167, 1.306, 6.088], [6.786, 10.088, 5.327], [8.024, 4.979, 6.478], [2.797, 5.218, 13.18], [7.817, 9.316, 12.227], [8.951, 5.777, 10.173], [7.524, 7.674, 7.342], [7.779, 2.079, 5.886], [0.487, 0.898, 7.713], [7.073, 8.891, 9.674], [1.361, 5.725, 13.789], [7.997, 10.326, 7.594], [5.934, 3.531, 6.868], [3.774, 6.914, 6.298], [8.073, 2.881, 9.824], [2.437, 2.689, 11.171], [2.08, 9.641, 12.368], [7.532, 3.424, 6.81], [6.172, 2.068, 12.913], [3.947, 5.738, 9.049], [5.308, 9.598, 5.937], [4.627, 8.132, 5.586], [0.841, 7.464, 6.689], [4.285, 0.281, 5.52], [6.631, 2.233, 10.279], [5.781, 7.736, 11.71], [1.91, 2.354, 9.631], [10.192, 1.365, 11.709], [4.343, 5.45, 5.834], [1.17, 6.61, 9.792], [5.19, 6.188, 11.744], [8.153, 4.401, 10.401], [9.931, 6.724, 15.465], [3.757, 4.795, 14.452], [2.584, 5.854, 9.917], [5.278, 0.116, 11.409], [1.712, 0.873, 5.455], [0.469, 5.507, 15.16], [4.027, 2.323, 11.242], [3.724, 3.034, 21.667], [9.405, 8.638, 16.36], [5.06, 1.119, 19.464], [8.924, 8.28, 23.621], [1.556, 8.314, 18.018], [10.221, 3.029, 23.249], [2.31, 8.282, 22.148], [4.973, 3.03, 23.251], [6.445, 10.03, 21.859], [9.404, 2.614, 16.164], [1.566, 5.238, 16.316], [8.973, 6.528, 21.663], [8.916, 10.078, 19.519], [8.924, 1.282, 23.621], [10.221, 6.529, 23.249], [10.222, 10.028, 23.25], [7.558, 1.279, 22.145], [1.309, 4.901, 18.397], [8.088, 3.06, 17.831], [4.059, 2.95, 19.495], [5.172, 6.152, 17.696], [8.973, 10.028, 21.664], [3.675, 8.282, 23.624], [6.508, 4.66, 18.087], [0.484, 1.295, 16.247], [3.675, 4.786, 23.625], [2.309, 4.782, 22.15], [4.064, 6.479, 19.538], [5.304, 3.063, 17.801], [0.865, 4.78, 23.671], [3.675, 1.283, 23.624], [8.925, 4.781, 23.622], [1.196, 6.531, 21.86], [1.059, 8.693, 16.105], [8.975, 3.03, 21.663], [6.118, 8.279, 23.669], [10.302, 9.284, 18.306], [6.446, 3.029, 21.86], [0.058, 3.237, 17.866], [4.972, 10.029, 23.25], [1.365, 1.449, 18.178], [9.428, 9.833, 14.897], [6.117, 1.279, 23.672], [7.782, 4.688, 19.94], [1.196, 3.03, 21.862], [1.196, 10.032, 21.861], [7.559, 4.779, 22.146], [7.812, 1.305, 19.929], [2.308, 1.281, 22.15], [9.043, 6.373, 19.548], [7.633, 7.893, 15.84], [7.558, 8.28, 22.146], [3.844, 10.041, 19.578], [2.552, 1.315, 20.024], [5.135, 4.723, 19.755], [3.724, 10.031, 21.666], [4.972, 6.529, 23.249], [6.445, 6.529, 21.859], [3.724, 6.532, 21.665], [6.778, 4.673, 15.931], [8.139, 8.22, 20.017], [0.867, 8.28, 23.673], [7.863, 9.862, 17.787], [0.189, 6.739, 18.407], [9.205, 3.015, 19.547], [2.589, 4.877, 19.997], [10.328, 4.72, 19.846], [0.867, 1.279, 23.673], [2.724, 6.579, 18.012], [6.117, 4.778, 23.671], [2.462, 8.33, 19.993], [5.003, 8.353, 19.365], [5.789, 3.836, 14.225], [4.272, 9.304, 12.651], [7.922, 6.274, 17.891], [2.563, 3.084, 18.118], [4.353, 7.999, 15.925], [2.494, 4.11, 12.022], [6.577, 1.256, 17.717], [3.23, 10.176, 14.777], [2.497, 10.19, 18.024], [1.05, 10.333, 14.517], [8.142, 6.014, 15.816], [7.724, 1.682, 15.64], [6.226, 8.133, 17.436], [10.317, 1.23, 19.448], [7.654, 0.254, 13.8], [9.552, 1.35, 13.175], [6.032, 5.191, 12.637], [3.683, 6.453, 12.442], [3.622, 6.142, 16.211]]}, "structure_after_r2SCAN": {"cell_angstrom": [10.5, 10.5, 29.0], "elements": "O Si O Si O O O O O O Si O Si O O O O Si O Si O O O Si O O Si O O O O Si Si Si O O Si O Si O O O O O O O Si Si Si O Si O Si Si O Si O O O O Si O Si Si O O O O O O Si O O Hf O O Hf Hf Hf Hf O Hf O O Hf O Hf Hf Hf Hf O Hf O O O Hf O O Hf Hf O O O O O O O O O O O Hf Hf O O O O O Hf O Hf Hf O Hf Hf O O O Hf O O O O O O O Hf O O O O O O O Gd Gd O O O O Gd O O Gd Mg O Gd O Gd O O O Mg", "tags": "0111001110100100101001000110011000001110001100011101000001111011111110112112122221121222211112211221122221221212112122212112111222211211111212111111111111111111111", "positions_angstrom": [[3.092, 1.121, 7.693], [1.293, 9.487, 10.947], [5.199, 5.734, 10.065], [7.486, 8.169, 11.104], [2.183, 6.984, 5.902], [3.866, 6.94, 7.942], [1.366, 1.996, 12.019], [0.865, 7.988, 10.561], [5.095, 10.188, 16.822], [9.058, 6.115, 8.611], [4.455, 9.737, 15.371], [5.565, 9.463, 7.534], [1.804, 0.98, 8.658], [0.126, 5.516, 10.428], [3.583, 2.873, 5.879], [0.832, 9.074, 6.54], [9.409, 2.002, 10.484], [8.568, 6.41, 7.1], [1.912, 10.193, 9.624], [7.041, 9.083, 8.096], [3.903, 4.361, 8.176], [9.906, 4.292, 14.552], [1.005, 6.893, 8.213], [4.42, 4.039, 6.661], [9.868, 6.897, 6.211], [8.356, 6.804, 11.019], [5.618, 1.465, 11.235], [9.535, 0.22, 5.532], [8.294, 2.97, 8.161], [10.56, 10.386, 11.536], [5.701, 9.812, 14.296], [8.001, 0.454, 6.065], [0.483, 0.132, 6.267], [3.167, 1.306, 6.088], [6.786, 10.088, 5.327], [8.024, 4.979, 6.478], [2.965, 5.193, 12.914], [8.093, 9.234, 12.058], [9.029, 5.646, 10.138], [7.524, 7.674, 7.342], [7.779, 2.079, 5.886], [0.487, 0.898, 7.713], [7.15, 8.772, 9.642], [1.461, 5.694, 13.265], [7.997, 10.326, 7.594], [5.934, 3.531, 6.868], [3.774, 6.914, 6.298], [8.13, 2.78, 9.79], [2.572, 2.61, 11.066], [2.316, 9.423, 12.186], [7.532, 3.424, 6.81], [6.218, 1.902, 12.68], [3.947, 5.738, 9.049], [5.308, 9.598, 5.937], [4.627, 8.132, 5.586], [0.841, 7.464, 6.689], [4.285, 0.281, 5.52], [6.702, 2.058, 10.12], [6.028, 7.581, 11.708], [1.886, 2.343, 9.594], [10.284, 1.507, 11.772], [4.343, 5.45, 5.834], [1.154, 6.601, 9.781], [5.382, 6.059, 11.658], [8.224, 4.282, 10.406], [10.005, 6.761, 14.816], [3.813, 4.76, 14.236], [2.631, 5.983, 9.958], [5.455, -0.135, 11.261], [1.712, 0.873, 5.455], [0.517, 5.519, 14.601], [4.072, 1.999, 11.022], [3.87, 3.02, 21.013], [9.526, 8.562, 15.855], [5.159, 1.215, 18.974], [9.07, 8.266, 22.968], [1.694, 8.272, 17.441], [10.367, 3.015, 22.596], [2.456, 8.267, 21.495], [5.119, 3.015, 22.598], [6.591, 10.015, 21.206], [9.497, 2.586, 15.458], [1.579, 5.26, 15.774], [9.12, 6.514, 21.01], [9.072, 10.058, 18.906], [9.07, 1.268, 22.968], [10.367, 6.514, 22.596], [10.368, 10.014, 22.597], [7.704, 1.265, 21.492], [1.413, 4.869, 17.792], [8.21, 3.108, 17.249], [4.157, 3.0, 18.874], [5.3, 6.167, 17.094], [9.119, 10.014, 21.01], [3.821, 8.268, 22.971], [6.676, 4.684, 17.495], [0.599, 1.332, 15.696], [3.821, 4.772, 22.972], [2.455, 4.768, 21.496], [4.202, 6.47, 18.938], [5.409, 3.11, 17.126], [1.011, 4.766, 23.018], [3.821, 1.268, 22.97], [9.071, 4.767, 22.969], [1.342, 6.517, 21.207], [1.149, 8.623, 15.541], [9.121, 3.016, 21.01], [6.264, 8.264, 23.016], [10.43, 9.207, 17.752], [6.592, 3.015, 21.207], [0.16, 3.24, 17.227], [5.118, 10.014, 22.597], [1.479, 1.474, 17.565], [9.528, 9.933, 14.576], [6.263, 1.265, 23.019], [7.927, 4.709, 19.314], [1.342, 3.016, 21.209], [1.342, 10.017, 21.208], [7.705, 4.765, 21.492], [7.95, 1.286, 19.306], [2.454, 1.267, 21.496], [9.176, 6.375, 18.925], [7.733, 7.937, 15.179], [7.704, 8.266, 21.493], [3.996, 10.07, 18.892], [2.664, 1.319, 19.375], [5.283, 4.725, 19.135], [3.87, 10.017, 21.012], [5.118, 6.515, 22.596], [6.591, 6.515, 21.205], [3.87, 6.518, 21.012], [6.953, 4.712, 15.432], [8.25, 8.209, 19.381], [1.013, 8.266, 23.02], [8.011, 9.846, 17.186], [0.308, 6.728, 17.8], [9.349, 3.016, 18.907], [2.734, 4.824, 19.381], [10.456, 4.711, 19.226], [1.013, 1.265, 23.02], [2.825, 6.523, 17.463], [6.263, 4.764, 23.018], [2.596, 8.345, 19.357], [5.112, 8.316, 18.831], [5.781, 3.525, 14.153], [4.433, 9.069, 12.58], [8.043, 6.346, 17.279], [2.677, 3.096, 17.476], [4.185, 8.124, 15.5], [2.864, 4.058, 11.757], [6.738, 1.294, 17.295], [3.315, 10.545, 14.581], [2.538, 10.18, 17.425], [1.16, 10.348, 14.083], [8.205, 6.056, 15.042], [7.652, 1.816, 15.172], [6.396, 8.125, 16.896], [10.422, 1.219, 18.789], [7.653, 0.166, 13.592], [9.589, 1.706, 13.208], [6.094, 4.961, 12.521], [3.884, 6.462, 12.306], [3.732, 6.164, 15.736]]}, "run_times": ["melt and quench of 2 cells with the learned potential PET-MAD, 64 runs (163 atoms): 2,871 to 4,697 s each on 4 vCPUs (AMD EPYC).", "r²SCAN relaxation in VASP, 126 runs (163 atoms): 988 to 4,144 s each on 16 vCPUs (AMD EPYC, Intel Xeon).", "HSE06 single point in VASP, 4 runs (163 atoms): 1,244 to 1,640 s each on 16 vCPUs (AMD EPYC, Intel Xeon)."]}